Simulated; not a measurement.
{"formula": "CaIn2F8", "space_group": "C2/m", "property": "band gap under pressure", "method": {"name": "r²SCAN, from cells of slightly less and more volume with the shape and atoms relaxed, at 0 K", "program": "dft", "known_error": "In our tests of r²SCAN on nine mostly stiff crystals without moments, the gap's dE/d ln V was on average 1.0 eV from the measured one and its dE/dP 7 meV per GPa, though a soft crystal's error per GPa can be many times that."}, "notes": ["The remaining notes are on the crystal's structure and ground state.", "The gap of a halide in r²SCAN is typically 25 to 35% too narrow, by our tests."], "caution": "Some of these results are doubtful; see the notes after them.", "values": {"gap_slope_with_pressure_meV_per_GPa": 55.6, "gap_slope_with_log_volume_eV": -5.91, "least_direct_gap_slope_with_log_volume_eV": -5.67, "hydrostatic_bulk_modulus_GPa": 106}, "structure": {"cell": {"a": 6.583, "b": 9.733, "c": 4.075, "beta": 102.3}, "sites": [["Ca", "2a", 0, 0, 0], ["In", "4h", 0, 0.3213, 0.5], ["F", "4g", 0, 0.2434, 0], ["F", "4i", 0.3771, 0, 0.202], ["F", "8j", 0.1911, 0.1337, 0.5791]], "relaxed_in": "r²SCAN", "starting_structure": "a calculated one from the Alexandria database"}, "ground_state": {"method": "r²SCAN", "program": "dft", "energy_above_hull_meV_per_atom": 31, "band_gap_eV": 4.99, "magnetic_order": "none"}, "notes_on_the_results": {"notes": ["With 2% less and more volume (steps of 0.02 in ln V), and the shape and atoms relaxed, the pressure changes by +2.23 and −2.02 GPa, which is a bulk modulus of 106 GPa. Each 1% of volume changes a by 0.30%, b by 0.25% and c by 0.41%, and the angles too.", "The r²SCAN gap changes by +120 meV when squeezed and by −117 meV when stretched, so dE/d ln V is −5.91 eV and dE/dP is 55.6 meV per GPa.", "The least direct gap changes by +115 meV when squeezed and by −112 meV when stretched, so its dE/d ln V is −5.67 eV and its dE/dP is 53.3 meV per GPa.", "In this method a strain lowers the structure's energy, so it is mechanically unstable, and these results are for it with its symmetry kept."]}, "run_times": {"this_property": ["r²SCAN relaxation in a fixed cell, 7 runs (11 atoms, 324 k-points): from 4 s (1 step) to 21 s (4 steps) on 16 vCPUs, summing to 90 s.", "r²SCAN single point with band energies, 3 runs (11 atoms, 80 k-points): from 14 s (bands at 72 k-points) to 17 s (bands at 91 k-points) on 4 vCPUs (Intel Xeon), summing to 47 s.", "Together these used 27 vCPU-minutes."]}}